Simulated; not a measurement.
{"formula": "BaGeS3", "space_group": "P2_1/c", "property": "electric field gradients and quadrupole couplings", "method": {"name": "r²SCAN+rVV10", "program": "dft", "known_error": "In our tests on 74 crystals, 83 quadrupole couplings of various elements lay typically 10% from the measured ones, and within 25% four times in five, though small ones can be far off."}, "notes": ["The gradients are for atoms at rest. Vzz is the tensor's principal value of largest size. A coupling is the size of eQVzz/h, for the isotope's tabulated quadrupole moment Q (Stone, IAEA, INDC(NDS)-0833, 2021). A site's number counts its element's sites in the structure's order.", "The remaining notes are on the crystal's structure and ground state.", "The gap in r²SCAN+rVV10 is typically 20 to 30% too narrow, by our tests."], "values": {"sites": {"Ba1": {"Vzz_1e21_V_per_m2": 7.57, "asymmetry": 0.26, "isotope": "137Ba", "quadrupole_coupling_size_MHz": 43.2, "highest_NQR_line_MHz": 21.8}, "Ba2": {"Vzz_1e21_V_per_m2": 7.44, "asymmetry": 0.29, "isotope": "137Ba", "quadrupole_coupling_size_MHz": 42.4, "highest_NQR_line_MHz": 21.5}, "Ge1": {"Vzz_1e21_V_per_m2": -8.75, "asymmetry": 0.66, "isotope": "73Ge", "quadrupole_coupling_size_MHz": 41.5, "highest_NQR_line_MHz": 6.66}, "Ge2": {"Vzz_1e21_V_per_m2": -8.71, "asymmetry": 0.65, "isotope": "73Ge", "quadrupole_coupling_size_MHz": 41.3, "highest_NQR_line_MHz": 6.64}, "S1": {"Vzz_1e21_V_per_m2": -14.7, "asymmetry": 0.58, "Vzz_axis": "at 90° to its shortest bond (to Ge)", "isotope": "33S", "quadrupole_coupling_size_MHz": 24.7, "highest_NQR_line_MHz": 13.0}, "S2": {"Vzz_1e21_V_per_m2": 15.9, "asymmetry": 0.19, "Vzz_axis": "towards a neighbouring Ge", "isotope": "33S", "quadrupole_coupling_size_MHz": 26.7, "highest_NQR_line_MHz": 13.4}, "S3": {"Vzz_1e21_V_per_m2": 16.1, "asymmetry": 0.03, "Vzz_axis": "towards a neighbouring Ge", "isotope": "33S", "quadrupole_coupling_size_MHz": 26.9, "highest_NQR_line_MHz": 13.5}, "S4": {"Vzz_1e21_V_per_m2": 16.1, "asymmetry": 0.01, "Vzz_axis": "towards a neighbouring Ge", "isotope": "33S", "quadrupole_coupling_size_MHz": 27.0, "highest_NQR_line_MHz": 13.5}, "S5": {"Vzz_1e21_V_per_m2": 15.9, "asymmetry": 0.17, "Vzz_axis": "towards a neighbouring Ge", "isotope": "33S", "quadrupole_coupling_size_MHz": 26.7, "highest_NQR_line_MHz": 13.4}, "S6": {"Vzz_1e21_V_per_m2": -14.8, "asymmetry": 0.57, "Vzz_axis": "at 90° to its shortest bond (to Ge)", "isotope": "33S", "quadrupole_coupling_size_MHz": 24.8, "highest_NQR_line_MHz": 13.1}}}, "structure": {"cell": {"a": 15.248, "b": 5.764, "c": 13.397, "beta": 115.77}, "sites": [["Ba", "4e", 0.1365, 0.241, 0.106], ["Ba", "4e", 0.363, 0.7472, 0.4696], ["Ge", "4e", 0.0751, 0.6547, 0.3064], ["Ge", "4e", 0.4253, 0.1572, 0.7328], ["S", "4e", 0.0773, 0.2413, 0.8154], ["S", "4e", 0.1026, 0.7495, 0.4746], ["S", "4e", 0.1793, 0.7389, 0.2418], ["S", "4e", 0.3219, 0.2436, 0.5651], ["S", "4e", 0.3984, 0.2503, 0.8744], ["S", "4e", 0.4222, 0.7388, 0.2378]], "relaxed_in": "r²SCAN+rVV10", "starting_structure": "a calculated one from the Materials Project"}, "ground_state": {"method": "r²SCAN+rVV10", "program": "dft", "energy_above_hull_meV_per_atom": 0, "magnetic_order": "none"}, "notes_on_the_results": {"notes": ["By Löwdin's projections, S3's p orbital along the axis of Vzz holds 1.28 electrons, and the two across it 1.70 each on average; S4's p orbital along the axis of Vzz holds 1.28 electrons, and the two across it 1.70 each on average; S5's p orbital along the axis of Vzz holds 1.26 electrons, and the two across it 1.71 each on average. These counts move charge from anions to cations, so they compare only between sites with like neighbours, and to about 0.03 electron. In our tests such counts followed large changes of a gradient, but not always those of about 10%."]}, "run_times": {"this_property": ["r²SCAN+rVV10 single point with electric field gradients (40 atoms, 40 k-points): 25 s on 16 vCPUs (AMD EPYC).", "r²SCAN+rVV10 single point (40 atoms, 40 k-points): 38 s on 16 vCPUs (AMD EPYC).", "Together these used 17 vCPU-minutes."]}}